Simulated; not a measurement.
{"film": "amorphous Ga–Zn oxide (Ga:Zn = 5:1)", "defect": "an oxygen vacancy", "method": "Plane-wave PAW DFT in VASP 6.6.1, with the potentials In_d, Ga_d_GW, Zn, O and H, at 450 eV, in a periodic amorphous cell of about 72 metal atoms, made self-consistent at the one k-point (¼, ¼, ¼). Each run begins with a rough one in PBEsol, which in a charged cell gives a BRMIX warning, as it starts from neutral atoms. Every run is a single point at a structure that r²SCAN relaxed in our DFT code, in a cell that a learned potential had quenched. A defect's structure is a minimum from a search about one site. It needn't be the lowest there, nor its charge the stable one. The cell has one defect for about 100 O, and a uniform background cancels any charge. Its O are matched to the perfect film's by the least movement, which also names any vacant site, and a distance from the defect is from the nearest of that site and its H. r²SCAN and LAK are meta-GGAs, and HSE06 is a screened hybrid. A shift is a core electron's binding energy, as XPS sees it, less its element's mean in the perfect cell. An initial-state shift has no hole, and is that of the depth of r²SCAN's 1s level, for the metals too. A shift with the hole comes from the cost in total energy of taking an electron from one atom's O 1s, In 3d, Ga 2p or Zn 2p shell and out of the cell, while the valence electrons relax, without spin, and the atoms and the other core electrons are held. That cost less the 1s level's depth is set against its mean over eight O, or two atoms of that metal, drawn at random from the perfect cell, and the difference is added to the initial-state shift. A defect's cell is aligned with the perfect one on the levels of the half of the atoms that lie furthest from the defect. The atoms described are any hydroxyl's O, the nearest metal to any H on metal and, where electrons are trapped, the nearby metal or pair of metals whose spheres gain most s electrons in r²SCAN. Beside an H, those must also match the metals that hold the electrons in our DFT code. If that leaves no O or no metal, the most changed one is added, which is that within 4 Å whose 1s level the defect moves most, up or down. In, Ga and Zn count as bonded to O within 2.65, 2.35 and 2.5 Å, and to H within 2.45, 2.2 and 2.25, and H to O within 1.3.", "film's_making": "The film is modelled by 8 cubic, periodic and stoichiometric cells of 174 atoms, with no surface and no hydrogen of their own. A learned potential cooled each from a melt, at 10 K/ps from 1,900 to 700 K, at no pressure. r²SCAN relaxed the cells to zero pressure, though a cube keeps a shear stress of about 1 GPa, and aged them: it put a vacancy (neutral, and +2) or a proton at each O, or a hydride beside each metal atom, relaxed, undid that and relaxed again, and kept any form that was over 0.04 eV lower with no O–O or metal–metal bond. A wider search can still find lower ones. A sputtered or ALD film isn't made so, and its structure may differ.", "known_errors": "An initial-state shift can have the wrong sign beside a defect: in our first 450 or so defects, r²SCAN's hole added 0.4 to 1.0 eV at a hydroxyl, and took 0.3 to 1.0 eV from a metal with trapped electrons, 0.2 ± 0.1 from a hydride's metal and 0.1 ± 0.2 from an O beside a vacancy. Beside a charged defect that was alone, with no free carriers, the shifts would be roughly 0.2 eV higher for each positive charge and lower for each negative one, which can be 100% of them, and that isn't added. The few drawn atoms leave the zero of the shifts with a hole unsure by about 0.04 eV, or 8% of a shift of 0.5 eV. In five defects' cells, a cutoff of 600 eV or four k-points moved r²SCAN's shifts by at most 0.01 eV, or 2% of their mean size. Between gases, such shifts were within about 5% of those of PySCF with all electrons, though each metal had only two or three gases. No larger cell was tried, and no second code has repeated a film.", "lab_check": "Against hydroxyls' measured O 1s shifts in eight crystalline hydroxides and oxyhydroxides, r²SCAN's were 14% (0.16 eV) off on average, mostly too small, which passes our bar of 25%. LAK's and HSE06's were 12% off. In amorphous InGaZnO₄, ZnGa₂O₄ and ZnAl₂O₄, seven separations of O 1s from a metal's line, less the same in that metal's own oxide, were 92% (0.23 eV) off in r²SCAN, which misses that bar, though the sources themselves scatter by 0.1 to 0.3 eV. The shifts of metal–metal bonds in GaSe and InSe had the right sign and were 33% too small, but are too few for a test. No shift at a vacancy or a hydride was checked.", "series": "XPS shifts: oxygen vacancies in amorphous Ga–Zn oxide (Ga:Zn = 5:1)", "cell": {"name": "cell 7, site 93", "atoms_with_no_defect": "Ga60 Zn12 O102", "side_Å": 12.86, "film's_density_g/cm³": 5.2}, "charge": "0", "metals_about_the_vacant_site_in_the_perfect_film": "Ga3", "atoms_within_4_Å_of_the_defect_or_described_below,_by_their_numbers_in_this_cell,_xyz_in_Å": "the vacant site: 0.00 0.00 0.00; Ga 8: -0.44 -0.77 -1.22; Ga 11: 1.42 -0.39 0.39; O 129: -1.75 0.47 0.02; Ga 46: -0.75 1.52 1.03; O 143: 1.10 1.19 1.29; O 100: -0.35 0.34 -2.81; O 119: 1.47 -1.78 1.67; O 113: 0.54 -2.53 -1.28; O 123: -2.15 -1.39 -1.55; Ga 44: 1.37 1.00 -2.66; O 141: 1.88 2.22 -1.38; O 82: -0.24 3.19 0.50; Zn 69: 0.45 -3.18 0.56; O 91: 3.27 -0.26 -0.09; O 128: -0.95 1.37 2.87; Ga 21: 1.65 2.88 0.47; Ga 59: -3.38 -0.16 -0.64; O 84: 2.47 -0.50 -2.88; Ga 55: -1.70 -0.17 3.56; O 120: -2.68 -1.30 2.65", "atoms": [{"line": "O 1s of atom 113", "is": "the most changed O within 4 Å", "neighbours_(and_how_many_O_each_metal_has)": "Ga at 1.82 Å (4 O), Zn at 1.95 Å (4 O), Ga at 2.01 Å (4 O)", "from_the_defect_Å": 2.88, "in_the_perfect_film": "Ga at 1.85 Å (4 O), Ga at 1.87 Å (4 O), Zn at 2.00 Å (4 O)", "moved_from_there_Å": 0.13, "initial-state_shift_in_r²SCAN_eV": -0.52, "of_which_the_change_from_the_perfect_film_eV": -0.96, "shift_with_the_hole_eV": {"r²SCAN": -0.84, "LAK": -0.86, "HSE06": -0.88}}, {"line": "Ga 2p of atom 11", "is": "a metal with a share of the trapped electrons", "neighbours": "O at 1.85, 1.89 and 1.92 Å; nearest metal Ga at 2.49 Å", "from_the_defect_Å": 1.52, "in_the_perfect_film": "O at 1.79, 1.82, 1.85 and 1.87 Å; nearest metal Ga at 3.04 Å", "moved_from_there_Å": 0.62, "s_electrons_gained_in_r²SCAN": 0.1, "initial-state_shift_in_r²SCAN_eV": -0.3, "of_which_the_change_from_the_perfect_film_eV": -0.39, "shift_with_the_hole_eV": {"r²SCAN": -0.72, "LAK": -0.78, "HSE06": -0.77}}, {"line": "Ga 2p of atom 8", "is": "a metal with a share of the trapped electrons", "neighbours": "O at 1.85, 1.94, 2.01 and 2.19 Å; nearest metal Ga at 2.49 Å", "from_the_defect_Å": 1.51, "in_the_perfect_film": "O at 1.80, 1.85, 1.85 and 1.85 Å; nearest metal Ga at 2.96 Å", "moved_from_there_Å": 0.34, "s_electrons_gained_in_r²SCAN": 0.06, "initial-state_shift_in_r²SCAN_eV": -0.32, "of_which_the_change_from_the_perfect_film_eV": -0.45, "shift_with_the_hole_eV": {"r²SCAN": -0.7, "LAK": -0.75, "HSE06": -0.76}}], "other_atoms_within_4_Å": {"columns": "the atom (and its neighbours), its distance from the defect in Å, its initial-state shift in r²SCAN, and the change in that from the perfect film, in eV", "rows": ["O 129 (Ga3) 1.81 -0.47 0.14", "Ga 46 (4 O) 1.99 -0.18 -0.01", "O 143 (Ga3) 2.08 -0.50 0.01", "O 100 (Ga3) 2.85 -0.15 -0.49", "O 119 (Ga2Zn) 2.85 -0.01 -0.56", "O 123 (Ga3) 2.99 -0.43 -0.70", "Ga 44 (4 O) 3.16 -0.04 -0.27", "O 141 (Ga2Zn) 3.22 -0.41 -0.09", "O 82 (Ga3) 3.23 -0.31 -0.25", "Zn 69 (4 O) 3.26 -0.20 -0.34", "O 91 (Ga3) 3.28 0.42 -0.32", "O 128 (Ga3) 3.32 0.53 0.26", "Ga 21 (5 O, was 6 O) 3.35 -0.50 -0.16", "Ga 59 (5 O) 3.44 -0.06 0.07", "O 84 (Ga2Zn) 3.83 -0.07 -0.13", "Ga 55 (4 O) 3.95 -0.09 0.06", "O 120 (Ga2) 3.99 -0.73 -0.15"]}, "initial-state_shifts_in_r²SCAN_of_the_cell's_101_O": {"mean_change_from_the_perfect_film_of_the_12_within_4_Å_eV": -0.27, "greatest_eV": {"here": 0.96, "at_the_same_sites_in_the_perfect_film": 0.88}, "number_over_+0.8_eV": {"here": 1, "at_the_same_sites_in_the_perfect_film": 3}}, "mean_seconds_for_one_hole_on_16_vCPUs,_with_the_last_two_starting_from_r²SCAN's_orbitals": {"the start in PBEsol": 280, "r²SCAN": 329, "LAK": 350, "HSE06": 3697}, "run_times": ["r²SCAN ground state, with core levels and field gradients, in VASP, 2 runs (173 to 174 atoms): 537 to 826 s each on 16 vCPUs (AMD EPYC, Intel Xeon).", "single points with a core hole in r²SCAN, then LAK, then HSE06, in VASP, 3 runs (173 atoms): 3,190 to 6,666 s each on 16 vCPUs (AMD EPYC, Intel Xeon).", "LAK ground state, with core levels and field gradients, in VASP (173 atoms): 661 s on 16 vCPUs (Intel Xeon).", "HSE06 ground state, with core levels and field gradients, in VASP (173 atoms): 2,225 s on 16 vCPUs (Intel Xeon)."]}